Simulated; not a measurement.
{"material": "amorphous SiO₂/largely crystalline HfO₂ with an oxide layer of Ta, at 3.6×10¹⁴ cations/cm²", "family": "thinner and thicker dipole layers between amorphous silica and largely crystalline hafnia", "design": {"dopant": "Ta", "codopant": null, "share": 50, "cations": 4}, "added_cations_1e14_per_cm2": {"Ta": 3.63}, "method": "Learned potentials made this structure. NEP89 quenched the two films, and PET-MAD relaxed them, and then, with every mass set to 25 u, melted the middle of the stack at 5000 K, held it at 3200 K for 4.5 ps, cooled it to 1400 K in 9 ps and then to 100 K, and relaxed it. r²SCAN at 500 eV (PAW, Γ point, dipole correction) then relaxed it for up to 12 steps, towards 0.12 eV/Å. Atoms tagged 0 stayed where the potentials put them, and those tagged 2 moved as one body. The undoped stacks' and crystalline oxides' values were calculated beforehand in the DFT code, with the same PAW files. A threshold shift is the vacuum step of a blank, which is the same stack with a layer of HfO₂, less this stack's. The blank's layer has as many cations as this one. What HSE06 adds to the blank is taken from a blank with eight. No cell was tested for whether bonds still join the silica to the hafnia.", "check_against_measurements": "At this dose the method failed its check. With La, Al and Y, mean shifts from the blank were 0.165 V off, where predicting no shift gives 0.166, though the three came out in the measured order. From the stack with no layer, which wasn't the check's zero, they were 0.05 V off. The measured values were interpolated or scaled from other doses, and the other elements and quantities are unchecked at this one. Measured with Ta alone, in other stacks: about +0.1 V from a cap of unknown dose (Sato et al., VLSI Symposium 2008).", "limits": "There is no silicon channel, gate metal or fixed charge, and the layer was put at the interface by hand. The potentials have no explicit long-range electrostatics. PET-MAD's energies favour large dipoles more than r²SCAN's do, so it probably exaggerates differences between layers. The slab's free faces can set its gap. The melt's height is fixed by an assumed volume for each oxide, which the added thickness mostly repeats.", "note": "This is one small glass. Its step scatters from glass to glass by 0.6 to 1.2 V, depending on the layer, so only the mean of many is a prediction. A state's shares are as the DFT code divides it among the atoms, and another division would give other shares.", "zero_of_the_shifts": "The blank only adds HfO₂ to HfO₂, which should shift nothing, yet its vacuum step lies 0.21 ± 0.05 V from that of the stack with no layer, for an unknown cause. So the zero of these shifts is unsure by about that much, and those from the blank were mostly more negative than the measured ones.", "threshold_shift_of_all_cells_V": {"mean": -0.264, "standard_error": 0.068, "cells": 128, "mean_from_the_stack_with_no_layer": -0.051}, "r2SCAN": {"vacuum_step_hafnia_less_silica_eV": -2.09, "slab_gap_eV": 3.884, "highest_filled_state_shares": {"Si": 0.01, "O": 0.95, "Hf": 0.04, "Ta": 0.0}, "lowest_empty_state_shares": {"Si": 0.0, "O": 0.34, "Hf": 0.18, "Ta": 0.47}, "threshold_shift_V": 0.649, "largest_force_left_eV_per_angstrom": 0.034, "dopants": {"Ta": {"effective_coordination_number": 4.94, "oxygen_bond_angstrom": 1.944, "share_of_its_oxygens_on_Si": 0.38, "share_of_its_oxygens_on_Hf": 0.67}}, "Si_O_Si_bridges": 40, "oxygens_on_one_Si": 16, "O_O_bonds": 0}, "structure_from_the_learned_potentials": {"cell_angstrom": [10.5, 10.5, 28.0], "elements": "Si Si Si O O Si O Si O O O O O Si O Si O Si O O O Si O O Si O O O O O Si Si Si O Si Si O Si O O O O Si O Si O O O O O Si Si O O O Si Si O O O Si O O Si O O O O O O O O O O Hf O Hf Hf Hf O O Hf O O O O O O Hf Hf O Hf Hf O O Hf Hf O O Hf Hf Hf O O O Hf O Hf O Hf Hf O O O O O Hf O O Hf O O O O O O O O O O Hf O O O O O Hf O O Hf O O O Hf O Ta O O O Ta O Ta O O O Ta O O", "tags": "01111111100001010101110111110010001100111110011111000000000100001001011121112222112112211221212212122121211122121112112211112121121122212122222111111111111111", "positions_angstrom": [[6.223, 4.49, 6.48], [6.206, 4.542, 9.582], [8.32, 2.555, 10.691], [2.615, 1.298, 14.069], [0.088, 8.621, 11.207], [1.394, 5.73, 10.714], [0.961, 4.788, 9.487], [10.242, 7.529, 12.36], [0.132, 6.063, 11.706], [4.187, 0.811, 5.83], [7.568, 8.087, 5.931], [6.368, 3.982, 8.008], [7.666, 4.291, 5.732], [4.963, 3.626, 14.034], [9.73, 7.758, 7.412], [1.995, 2.888, 14.42], [4.166, 2.169, 8.024], [2.669, 0.325, 15.444], [9.373, 4.705, 7.667], [8.871, 2.68, 12.213], [0.815, 3.188, 13.377], [3.905, 8.518, 11.803], [4.89, 8.663, 6.285], [3.606, 9.482, 15.348], [7.668, 6.499, 13.593], [4.651, 4.437, 10.058], [6.666, 6.078, 10.02], [6.748, 9.094, 10.453], [3.679, 10.112, 8.123], [10.27, 10.38, 7.14], [7.281, 10.292, 9.434], [9.988, 9.17, 8.154], [6.169, 7.696, 6.74], [6.127, 0.39, 8.305], [6.149, 7.646, 9.932], [3.91, 4.257, 11.492], [9.416, 6.224, 5.383], [9.2, 7.764, 5.878], [9.503, 3.107, 9.744], [2.615, 5.206, 11.583], [3.531, 7.59, 13.084], [0.527, 7.88, 13.735], [1.419, 8.592, 10.254], [8.571, 9.499, 8.831], [10.389, 3.931, 8.679], [3.534, 1.218, 16.536], [7.853, 1.043, 10.304], [7.038, 3.511, 10.486], [1.911, 7.085, 10.031], [8.687, 7.536, 12.827], [9.216, 4.729, 6.036], [3.746, 9.859, 6.503], [6.428, 7.874, 8.364], [5.076, 3.48, 5.875], [2.205, 9.547, 5.962], [0.645, 10.102, 5.807], [0.906, 2.618, 6.137], [0.977, 9.071, 8.774], [0.717, 1.18, 5.335], [3.298, 2.788, 11.732], [3.995, 2.358, 6.404], [5.842, 6.102, 6.442], [2.51, 2.918, 6.012], [4.596, 0.791, 8.786], [4.591, 0.879, 10.378], [0.59, 2.769, 7.757], [10.373, 3.712, 5.461], [4.693, 7.672, 10.659], [10.183, 8.895, 5.112], [6.21, 7.159, 13.524], [4.7, 9.686, 12.624], [4.966, 4.587, 12.714], [9.708, 4.525, 21.066], [6.892, 3.431, 17.894], [7.989, 4.647, 16.602], [2.662, 10.003, 17.957], [0.959, 0.39, 21.359], [6.208, 8.299, 22.456], [2.704, 3.052, 22.458], [6.208, 9.773, 21.067], [6.316, 0.776, 17.177], [7.879, 9.698, 16.899], [6.207, 1.8, 20.873], [1.068, 8.17, 19.046], [4.618, 0.596, 19.172], [4.456, 1.756, 22.831], [0.957, 1.761, 22.831], [7.977, 6.168, 19.239], [9.764, 1.852, 18.718], [9.707, 3.054, 22.459], [2.709, 9.775, 21.073], [9.828, 6.99, 18.804], [6.204, 3.051, 22.458], [9.436, 3.564, 17.734], [0.958, 7.009, 22.832], [9.71, 8.303, 22.46], [4.698, 9.803, 17.264], [2.708, 1.803, 20.873], [4.466, 5.792, 19.213], [4.457, 0.389, 21.358], [4.455, 5.637, 21.352], [4.619, 4.756, 17.002], [6.21, 7.049, 20.869], [8.073, 6.335, 15.185], [7.953, 1.756, 22.83], [0.643, 9.621, 17.555], [8.624, 3.425, 15.112], [2.789, 1.492, 18.544], [7.958, 7.006, 22.825], [0.957, 5.642, 21.356], [6.113, 7.082, 18.785], [0.953, 4.203, 22.885], [7.884, 1.143, 19.271], [1.267, 2.88, 18.576], [9.204, 8.718, 18.126], [4.456, 4.197, 22.879], [0.844, 4.361, 17.338], [0.912, 5.636, 19.174], [9.713, 1.805, 20.875], [2.708, 8.301, 22.458], [1.164, 0.013, 15.819], [5.355, 2.131, 13.517], [4.355, 6.525, 15.603], [4.252, 7.996, 18.094], [7.956, 4.198, 22.881], [10.371, 5.441, 14.472], [9.71, 9.775, 21.072], [6.004, 8.983, 15.781], [0.822, 0.54, 19.194], [6.206, 4.522, 21.066], [2.644, 6.941, 18.719], [6.577, 8.944, 18.276], [4.459, 7.004, 22.825], [2.706, 7.052, 20.871], [9.718, 7.055, 20.872], [4.383, 3.002, 18.248], [7.956, 5.637, 21.354], [2.671, 5.384, 17.304], [2.704, 4.525, 21.07], [7.957, 0.387, 21.358], [4.46, 9.446, 22.883], [7.956, 9.447, 22.884], [0.96, 9.451, 22.888], [4.187, 1.127, 12.308], [8.97, 8.758, 15.526], [6.151, 1.932, 18.669], [3.394, 3.724, 14.573], [5.76, 4.077, 15.388], [9.468, 0.543, 17.244], [10.09, 7.228, 15.284], [0.886, 7.748, 16.536], [4.783, 7.908, 14.554], [1.346, 3.108, 15.887], [2.636, 9.309, 11.073], [9.715, 5.878, 17.017], [9.484, 3.934, 13.567], [8.028, 5.071, 12.933], [6.308, 5.837, 17.24]]}, "structure_after_r2SCAN": {"cell_angstrom": [10.5, 10.5, 28.0], "elements": "Si Si Si O O Si O Si O O O O O Si O Si O Si O O O Si O O Si O O O O O Si Si Si O Si Si O Si O O O O Si O Si O O O O O Si Si O O O Si Si O O O Si O O Si O O O O O O O O O O Hf O Hf Hf Hf O O Hf O O O O O O Hf Hf O Hf Hf O O Hf Hf O O Hf Hf Hf O O O Hf O Hf O Hf Hf O O O O O Hf O O Hf O O O O O O O O O O Hf O O O O O Hf O O Hf O O O Hf O Ta O O O Ta O Ta O O O Ta O O", "tags": "01111111100001010101110111110010001100111110011111000000000100001001011121112222112112211221212212122121211122121112112211112121121122212122222111111111111111", "positions_angstrom": [[6.223, 4.49, 6.48], [6.169, 4.5, 9.58], [8.297, 2.498, 10.62], [2.366, 1.042, 13.913], [0.01, 8.587, 11.194], [1.382, 5.702, 10.688], [0.979, 4.834, 9.404], [10.11, 7.434, 12.272], [0.07, 6.002, 11.613], [4.187, 0.811, 5.83], [7.568, 8.087, 5.931], [6.368, 3.982, 8.008], [7.666, 4.291, 5.732], [4.825, 3.317, 13.977], [9.73, 7.758, 7.412], [1.829, 2.643, 14.314], [4.166, 2.169, 8.024], [2.363, -0.0, 15.244], [9.373, 4.705, 7.667], [8.803, 2.464, 12.153], [0.736, 3.064, 13.225], [3.808, 8.416, 11.691], [4.89, 8.663, 6.285], [3.309, 9.16, 15.153], [7.515, 6.298, 13.389], [4.618, 4.323, 10.052], [6.592, 6.046, 10.026], [6.73, 9.056, 10.453], [3.679, 10.112, 8.123], [10.27, 10.38, 7.14], [7.254, 10.248, 9.413], [9.988, 9.17, 8.154], [6.169, 7.696, 6.74], [6.127, 0.39, 8.305], [6.115, 7.623, 9.909], [3.821, 4.078, 11.442], [9.416, 6.224, 5.383], [9.2, 7.764, 5.878], [9.522, 3.122, 9.77], [2.558, 5.065, 11.534], [3.33, 7.403, 12.859], [0.34, 7.709, 13.69], [1.357, 8.601, 10.267], [8.571, 9.499, 8.831], [10.389, 3.931, 8.679], [3.226, 0.875, 16.347], [7.842, 1.006, 10.236], [7.03, 3.473, 10.457], [1.925, 7.109, 10.127], [8.536, 7.376, 12.674], [9.216, 4.729, 6.036], [3.746, 9.859, 6.503], [6.428, 7.874, 8.364], [5.076, 3.48, 5.875], [2.205, 9.547, 5.962], [0.645, 10.102, 5.807], [0.906, 2.618, 6.137], [0.977, 9.071, 8.774], [0.717, 1.18, 5.335], [3.179, 2.619, 11.67], [3.995, 2.358, 6.404], [5.842, 6.102, 6.442], [2.51, 2.918, 6.012], [4.596, 0.791, 8.786], [4.598, 0.798, 10.374], [0.59, 2.769, 7.757], [10.373, 3.712, 5.461], [4.604, 7.675, 10.499], [10.183, 8.895, 5.112], [6.031, 6.906, 13.298], [4.631, 9.48, 12.608], [4.84, 4.333, 12.71], [9.34, 4.197, 20.821], [6.608, 3.127, 17.795], [7.63, 4.367, 16.435], [2.299, 9.7, 17.764], [0.591, 0.062, 21.114], [5.84, 7.97, 22.211], [2.336, 2.724, 22.213], [5.84, 9.444, 20.822], [5.973, 0.503, 16.942], [7.544, 9.443, 16.715], [5.839, 1.472, 20.628], [0.682, 7.918, 18.916], [4.259, 0.287, 18.94], [4.088, 1.427, 22.586], [0.59, 1.432, 22.586], [7.615, 5.869, 19.0], [9.392, 1.566, 18.494], [9.339, 2.726, 22.213], [2.341, 9.447, 20.828], [9.463, 6.724, 18.587], [5.836, 2.722, 22.213], [9.092, 3.293, 17.55], [0.59, 6.68, 22.587], [9.343, 7.974, 22.215], [4.364, 9.51, 17.059], [2.34, 1.474, 20.628], [4.084, 5.486, 18.946], [4.089, 0.06, 21.113], [4.087, 5.308, 21.106], [4.236, 4.479, 16.783], [5.843, 6.72, 20.624], [7.866, 6.103, 14.984], [7.585, 1.427, 22.584], [0.275, 9.354, 17.356], [8.444, 3.213, 14.971], [2.428, 1.199, 18.317], [7.59, 6.677, 22.58], [0.589, 5.313, 21.11], [5.736, 6.781, 18.554], [0.586, 3.874, 22.64], [7.529, 0.744, 19.033], [0.905, 2.589, 18.37], [8.838, 8.473, 17.976], [4.088, 3.868, 22.634], [0.489, 4.077, 17.134], [0.56, 5.352, 18.939], [9.346, 1.476, 20.63], [2.34, 7.972, 22.213], [0.855, -0.314, 15.604], [5.15, 1.821, 13.458], [4.101, 6.219, 15.353], [3.896, 7.707, 17.871], [7.588, 3.87, 22.636], [10.263, 5.219, 14.403], [9.342, 9.447, 20.826], [5.733, 8.699, 15.574], [0.452, 0.252, 18.959], [5.839, 4.194, 20.821], [2.23, 6.704, 18.44], [6.215, 8.645, 18.052], [4.091, 6.675, 22.58], [2.338, 6.724, 20.626], [9.35, 6.726, 20.627], [4.046, 2.694, 18.004], [7.588, 5.309, 21.109], [2.305, 5.106, 17.055], [2.336, 4.196, 20.825], [7.589, 0.058, 21.113], [4.092, 9.117, 22.638], [7.588, 9.119, 22.639], [0.592, 9.122, 22.643], [3.954, 0.886, 12.224], [8.763, 8.505, 15.428], [5.804, 1.627, 18.457], [3.271, 3.418, 14.611], [5.644, 3.776, 15.302], [9.135, 0.295, 17.002], [9.869, 6.966, 15.173], [0.649, 7.401, 16.506], [4.579, 7.628, 14.348], [1.1, 2.779, 15.742], [2.571, 9.368, 11.072], [9.372, 5.601, 16.837], [9.364, 3.726, 13.47], [7.988, 4.89, 12.742], [5.956, 5.542, 17.034]]}, "run_times": ["melt and quench of 2 cells with the learned potential PET-MAD, 64 runs (158 atoms): 1,997 to 5,531 s each on 4 vCPUs (AMD EPYC, Intel Xeon).", "r²SCAN relaxation, 128 runs (158 atoms): 118 to 1,079 s each on 16 vCPUs (AMD EPYC, Intel Xeon).", "HSE06 single point, 4 runs (158 atoms): 459 to 984 s each on 16 vCPUs (AMD EPYC, Intel Xeon)."]}